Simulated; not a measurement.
{"formula": "Rb2In3", "space_group": "I4/mmm", "property": "surface energy and band edges", "of": {"face": "(1 1 0)", "terminations": ["Rb, with In at 1.00 Å beneath it as cut", "In, with RbIn at 1.45 Å beneath it as cut"]}, "method": {"name": "r²SCAN on a slab, with HSE06 for the band edges that are marked so", "program": "dft", "known_error": "In our tests on ten faces, ionisation energies were on average 0.4 eV off in HSE06 and 0.8 in r²SCAN, and up to 1.1 and 1.7 too low (MgO), and seven faces' affinities 0.3 and 0.4 eV off on average, and up to 0.9 and 1.2; the surface energy is untested."}, "notes": ["The band edges given are the crystal's own.", "The surface stress is rough: in our test on one face of a metal, it went from 0.8 to 1.9 N/m with the mesh and the thickness.", "The cut breaks 20.5 Rb–In (3.83 to 4.23 Å), 5.1 Rb–Rb (4.12 Å) and 2.6 In–In (2.83 Å) bonds per nm², for the two new faces together.", "The slab's two sides differ, so its energy and stress are their means, and any pair of numbers is in the order of the terminations.", "The slab is bare and stoichiometric. A learned potential (PET-OMat) chose its cut and starting positions, from which r²SCAN relaxed it, with its middle held. A reconstruction may have been missed."], "caution": "Some of these results are doubtful; see the notes after them.", "values": {"mean_surface_energy_J_per_m2": 0.39, "ionisation_energy_eV": [2.17, 3.24], "electron_affinity_eV": [1.89, 2.97], "ionisation_energy_hse06_eV": [2.32, 3.32], "electron_affinity_hse06_eV": [1.83, 2.83], "work_function_eV": [2.21, 3.29], "mean_tensile_surface_stress_averaged_over_directions_N_per_m": 0.7, "outer_atoms_move_out_from_slab_middle_A": [{"Rb": 0.11}, {"In": 0.37}]}, "structure": {"cell": {"a": 6.914, "c": 15.941}, "sites": [["Rb", "4d", 0, 0.5, 0.25], ["Rb", "4e", 0, 0, 0.3905], ["In", "4e", 0, 0, 0.1468], ["In", "8i", 0.2956, 0, 0]], "relaxed_in": "r²SCAN", "starting_structure": "a calculated one from the Materials Project", "slab": {"atoms": 50, "thickness_A": 24.4, "surface_cell": {"a": 9.35, "b": 9.35, "gamma": 117.0}}}, "ground_state": {"method": "r²SCAN", "program": "dft", "energy_above_hull_meV_per_atom": 0, "magnetic_order": "none"}, "notes_on_the_results": {"notes": ["Relaxing moves Rb atoms by up to 1.7 Å, so the values are of a face that has rearranged, and may no longer end as it was cut.", "Relaxed in a learned potential, the crystal itself gains a little by distorting, which may have lowered this surface energy by up to 0.03 J/m².", "The slab has no gap, because its faces have states of their own or charge passes between them. Moments or a larger reconstruction could open a gap and lower the energy.", "HSE06 was run on a mesh that is coarse for a slab with no gap, so its band edges are less sure.", "Another cut of this face, which the learned potential puts about as low or lower, wasn't calculated to the end or failed a check.", "The remaining notes are on the crystal's structure and ground state.", "In r²SCAN, a gap as narrow as this crystal's is often half the real one, or less."]}, "run_times": {"this_property": ["The learned potential PET-OMat, first guess at the structure, which DFT may not use (10 atoms): 8 s on 4 vCPUs (AMD EPYC).", "The learned potential PET-OMat, screening and relaxations of candidate slabs, 3 runs (at most 128 atoms): from 93 s (1 face) to 10 min (12 faces) on 16 vCPUs (AMD EPYC), summing to 14 min.", "r²SCAN relaxation in a fixed cell, 11 runs (cell with vacuum): from 32 s (50 atoms, 9 k-points, 6 steps) to 4.3 min (60 atoms, 12 k-points, 8 steps) on 16 vCPUs, summing to 20 min.", "r²SCAN single point, 14 runs: from 15 s (50 atoms, 9 k-points, cell with vacuum) to 4.3 min (60 atoms, 24 k-points, cell with vacuum) on 16 vCPUs, summing to 16 min.", "r²SCAN single point, 4 runs: from 19 s (10 atoms, 63 k-points) to 61 s (30 atoms, 9 k-points, cell with vacuum) on 4 vCPUs (Intel Xeon), summing to 2.6 min.", "HSE06 single point with band energies, 2 runs (10 atoms, 75 k-points): 39 s (bands at 3 k-points) and 44 s (bands at 5 k-points) on 16 vCPUs (AMD EPYC).", "r²SCAN single point with band energies (10 atoms, 75 k-points, bands at 1 k-point): 13 s on 4 vCPUs (Intel Xeon).", "r²SCAN single point with band energies (50 atoms, 9 k-points, bands at 14 k-points, cell with vacuum): 99 s on 16 vCPUs (Intel Xeon).", "HSE06 single point, 4 runs (cell with vacuum): from 66 s (20 atoms, 9 k-points) to 3.5 min (40 atoms, 3 k-points) on 16 vCPUs (Intel Xeon), summing to 8.8 min.", "Together these used 16 vCPU-hours.", "These runs were for 4 cuts of its faces together."]}}